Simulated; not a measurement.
{"formula": "FeP4", "space_group": "P2_1/c", "property": "the band gap as a Kohn–Sham gap plus an explicit derivative discontinuity", "method": {"name": "the GLLB-SC potential, starting from the crystal as relaxed in r²SCAN", "program": "GPAW 26.7.0", "run_in": "GLLB-SC", "in_general": "Kuisma and colleagues' potential (2010) models exact exchange, and jumps when an electron is added. It runs self-consistently on the ground state's structure, in any antiferromagnetic order, without spin–orbit coupling. Against measured gaps (Tran and Blaha's list, 2017), at measured cells, ours err by 0.35 eV without bias for 29 common s–p semiconductors. They average 0.8 eV too high for 19 wide-gap insulators, and 0.9 too low for four copper(I) compounds. GPAW gives the levels and the discontinuity, and our own scripts find the band edges. Any check in JDFTx uses pseudopotentials from an atomic solver of our own, since it can't read GPAW's files."}, "structure": {"cell": {"a": 4.615, "b": 13.641, "c": 6.997, "beta": 101.57}, "sites": [["Fe", "2a", 0, 0, 0], ["Fe", "4e", 0.1426, 0.1695, 0.3812], ["P", "4e", 0.0725, 0.7249, 0.8644], ["P", "4e", 0.1961, 0.5535, 0.2506], ["P", "4e", 0.2636, 0.6129, 0.6953], ["P", "4e", 0.3455, 0.1072, 0.1465], ["P", "4e", 0.3686, 0.056, 0.5706], ["P", "4e", 0.4927, 0.2195, 0.9686]], "relaxed_in": "r²SCAN", "starting_structure": "a calculated one from the Materials Project"}, "values": {"band_gap_in_GLLB-SC_in_eV": 1.71, "excess_of_the_least_direct_gap_over_the_band_gap_in_GLLB-SC_in_eV": 0.04}, "notes_on_the_results": {"notes": ["Band gap in GLLB-SC, by GPAW, on the structure that r²SCAN gave: 1.71 eV, indirect, from a point near k = (0.2, 0, −0.4) to a point near k = (0.22, 0, −0.28). At their nearest, the two edges' k-points lie 0.12 Å⁻¹ apart. The least direct gap is 1.75 eV, at a point near k = (0.22, 0, −0.35). Here k is in the reciprocal axes of the conventional cell.", "The Kohn–Sham levels lie 1.27 eV apart, and the derivative discontinuity raises the empty ones by 0.44 eV.", "Band gap in r²SCAN itself, by our DFT code in the ground state: 1.23 eV, indirect, from a point near k = (0.18, 0, −0.43) to a point near k = (0.22, 0, −0.28)."]}, "run_times": {"this_calculation": ["GPAW, GLLB-SC ground state and band-edge search (30 atoms, 20 k-points): 28 min on 16 vCPUs (AMD EPYC)."]}}